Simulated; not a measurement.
{"formula": "Ba2RhTeO6", "space_group": "R-3m", "property": "effective masses", "method": {"name": "r²SCAN without spin–orbit coupling or phonons, as the bare bands' conductivity masses, averaged over each edge's carriers at 300 K", "program": "The DFT code and BoltzTraP2 26.3.1", "known_error": "We have no test on the edges of a gap that may lie between d levels, whose masses depend strongly on the functional."}, "notes": ["A carrier's mass is the harmonic mean over directions.", "The distance to the next band is the least at one k-point, among the states within 0.1 eV of the edge.", "Coordinates of k are in the reciprocal axes of the conventional cell."], "caution": "Some of these results are doubtful; see the notes after them.", "values": {"electron_mass_mₑ": 2.0, "electron_masses_by_direction_mₑ": {"in the ab plane": 2.2, "along c": 1.8}, "electron_density_of_states_mass_mₑ": 4.3, "effective_density_of_conduction_states_at_300_K_per_cm3": 2.2e+20, "conduction_bottom_at": "zone-boundary point k = (0, 0.5, 1)", "distance_to_the_next_conduction_band_eV": 0.11, "hole_mass_mₑ": 0.4, "hole_masses_by_direction_mₑ": {"in the ab plane": 0.29, "along c": 2.1}, "hole_density_of_states_mass_mₑ": 0.5, "effective_density_of_valence_states_at_300_K_per_cm3": 8.9e+18, "valence_top_at": "zone-boundary point k = (0, 0, 1.5)", "distance_to_the_next_valence_band_eV": 0.95}, "structure": {"cell": {"a": 5.84, "c": 30.12}, "sites": [["Ba", "6c", 0, 0, 0.1207], ["Ba", "6c", 0, 0, 0.2915], ["Rh", "6c", 0, 0, 0.411], ["Te", "3a", 0, 0, 0], ["Te", "3b", 0, 0, 0.5], ["O", "18h", 0.152, 0.848, 0.4604], ["O", "18h", 0.1667, 0.8333, 0.0398]], "relaxed_in": "r²SCAN", "starting_structure": "a calculated one from the Alexandria database"}, "ground_state": {"method": "r²SCAN", "program": "dft", "energy_above_hull_meV_per_atom": 87, "magnetic_order": "none"}, "notes_on_the_results": {"notes": ["The gap of these bands, 0.84 eV, is well under HSE06's with spin–orbit coupling, 1.47, but HSE06 can overstate the gaps of such compounds, so either may be the nearer.", "The remaining notes are on the crystal's structure and ground state.", "In our tests on compounds of Rh, Ir, Pd, Pt or Au with oxygen or a halogen, so narrow a gap in r²SCAN was typically 45 to 65% narrower than HSE06's, which may itself be too wide."]}, "run_times": {"this_property": ["r²SCAN single point with band energies, 6 runs (20 atoms, 81 k-points): from 7 s (bands at 32 k-points) to 31 s (bands at 320 k-points) on 16 vCPUs (AMD EPYC), summing to 1.9 min.", "BoltzTraP2, band interpolation and Boltzmann transport (20 atoms, 3 bands, 406 irreducible k-points): 12 s on 4 vCPUs (AMD EPYC).", "Together these used 31 vCPU-minutes."]}}